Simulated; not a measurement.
{"formula": "CsRb(O2)2", "space_group": "C2/m", "property": "orbital make-up of the electronic states", "method": {"name": "r²SCAN, with Löwdin's projections of the states", "program": "our DFT code", "known_error": "In our tests on 61 crystals, our DFT code and VASP agreed within 0.05 eV on a centre and 1 point on a share nine times in ten, but another choice of orbitals often changes a share by 10 to 60% of itself, and typically moves a centre by 0.1 eV, or by 0.3 for an early metal's d and 0.7 for a metal's p."}, "notes": ["Our DFT code projects the states on free atoms' orbitals, made orthogonal by Löwdin's method, and our own script averages over energy, so counts and shares are approximate.", "The remaining notes are on the crystal's structure and ground state.", "Where the moments lie on non-metals, the gap in r²SCAN can be far narrower than a hybrid functional's.", "r²SCAN can choose the wrong magnetic order, or give one to a crystal that really has none."], "caution": "The crystal's structure or ground state is in some doubt; see the notes after the results.", "structure": {"cell": {"a": 8.205, "b": 4.451, "c": 8.262, "beta": 121.33}, "sites": [["Cs", "2a", 0, 0, 0], ["Rb", "2d", 0, 0.5, 0.5], ["O", "4i", 0.1918, 0, 0.7774], ["O", "4i", 0.2864, 0, 0.6866]], "relaxed_in": "r²SCAN", "starting_structure": "a calculated one from the Alexandria database"}, "values": {"filled_shells": null, "shares_of_the_band_edges_percent": null}, "ground_state": {"method": "r²SCAN", "program": "our DFT code", "energy_above_hull_meV_per_atom": 2, "magnetic_order": "ferromagnetic"}, "notes_on_the_results": {"notes": ["A run for this analysis departs from the ground state's: the energy differs by over 25 meV per atom and the bands overlap by at least 0.14 eV where they had a gap of 0.27, though this report still divides filled states from empty ones at the valence-band top. So one of the two isn't converged, or they are in different states. For that reason its figures, which follow, don't count as the crystal's values. Filled states per atom, of the shells that this analysis covers, with their centre, and in brackets their mean energies around the 10% and the 90% mark: Cs 5p, 5.9 electrons at −8.57 eV (−8.95 to −6.81); Rb 4p, 6.0 electrons at −11.01 eV (−11.15 to −10.60); O 2p, 4.5 electrons at −4.57 eV (−7.49 to −0.44). Energies are from the valence-band top, and states are counted down to −12 eV, or −17 for Cs 5p and Rb 4p. A shell may have gaps between its marks, and a little weight in a distant band can pull either one far out.", "A run for this analysis departs from the ground state's: the energy differs by over 25 meV per atom and the bands overlap by at least 0.14 eV where they had a gap of 0.27, though this report still divides filled states from empty ones at the valence-band top. So one of the two isn't converged, or they are in different states. For that reason its figures, which follow, don't count as the crystal's values. States within 0.3 eV of the valence-band top: 97% O 2p and 3% in other orbitals. The highest filled state itself is 98% O 2p. States within 0.3 eV of the conduction-band bottom: 98% O 2p. The lowest empty state itself is 95% O 2p and 5% in other orbitals. The analysis covers only O 2p, so any other shell, such as the s of Cs and Rb, counts among the other orbitals, however large its part. The other spin's edge lies 0.58 eV below the top and 3.63 eV above the bottom. The top and the bottom have the same spin.", "The remaining notes are on the crystal's structure and ground state.", "The gap depends on the magnetic order: on the k-points of the final runs in r²SCAN, an order with opposed spins at +2.6 meV per O has a gap about 0.3 eV wider than the given order's."]}, "run_times": {"this_property": ["Our DFT code, r²SCAN single point with density of states, 2 runs (6 atoms, 15×15×15 k-mesh for the density of states, spin-polarised): 82 s (8×8×8 k-mesh) and 1.7 min (11×11×11 k-mesh) on 16 vCPUs (Intel Xeon)."]}}